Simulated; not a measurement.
{"formula": "Ta2Ru6C", "space_group": "Fm-3m", "property": "optical response and colour of a metal", "method": {"name": "r²SCAN", "program": "dft", "known_error": "In our tests on 21 metals, its reflectance near 633 nm missed the measured one by 4 percentage points in the median, but by 19 to 28 in copper, TiN and AuAl₂, and in an earlier test by 38 in VN."}, "notes": ["The spectrum is that of independent particles, without local fields or spin–orbit coupling. The free electrons' damping isn't calculated, but taken as 0.1 eV. The transitions between bands are smeared by 0.1 eV, and their lifetimes, which would smooth peaks and dips, are left out.", "A reflectance is a flat surface's at normal incidence, and the colour is that of its mirror reflection in daylight. They and ε are means over polarisations. The film is free-standing and has that mean ε, and the sunlight is AM1.5G. The sphere is far smaller than the wavelength, and a value for a range is a mean over photon energy.", "The lowest plasmon is taken as the first energy at which ε₁ rises through zero with an ε₂ under 2, or under 5 if that zero is sharp. The strongest peak of energy loss can lie far higher. Over 8 eV ε₁ often grazes zero, so the plasmon can be many eV wide, and another zero could have counted. Its energy hasn't been tested against measurement."], "values": {"unscreened_plasma_energy_of_free_electrons_eV": 5.21, "lowest_plasmon_eV": 11.93, "interband_onset_eV": null, "reflectance_percent": {"450 nm": 65, "550 nm": 57, "633 nm": 51, "650 nm": 51}, "permittivity_at_633_nm": {"ε1": 22, "ε2": 21}, "interband_ε2": {"0.5 eV": 45, "0.75 eV": 37, "1 eV": 27, "1.25 eV": 20, "1.5 eV": 19, "2 eV": 21, "3 eV": 37, "5 eV": 15}, "colour_CIELAB": {"L*": 80, "a*": -3, "b*": -8, "C*": 9}, "sunlight_absorbed_by_an_opaque_piece_percent": 42, "daylight_through_a_10_nm_film_percent": 12, "absorption_of_a_small_sphere_in_water_um2_per_um3": {"400 to 700 nm": 5.0, "700 to 1350 nm": 4.7}, "mean_interband_ε2_from_800_to_2500_nm": 30}, "structure": {"cell": {"a": 7.871}, "sites": [["Ta", "8c", 0.25, 0.25, 0.25], ["Ru", "24e", 0.2555, 0, 0], ["C", "4a", 0, 0, 0]], "relaxed_in": "r²SCAN", "starting_structure": "a guess, made by putting other elements into another crystal's structure, and relaxing or resizing it with learned potentials"}, "ground_state": {"method": "r²SCAN", "program": "dft", "energy_above_hull_meV_per_atom": 0, "magnetic_order": "none"}, "notes_on_the_results": {"notes": ["The mean ε₁ first rises through zero at 1.15 eV, but with an ε₂ of 24 that is too damped to count as a plasmon. The lowest zero that is sharp, or has little loss, is the plasmon at 11.93 eV.", "Up to 8 eV, the mean ε₂ of the transitions between bands has local peaks of 56 at 0.6 eV and 48 at 2.6 eV. It is already over 1 at 0.3 eV, the lowest energy that is looked at, so no onset is given. A clear window, in which it stays under 1 just above the plasmon, is looked for only where the plasmon lies under 5 eV.", "Between 0.5 and 5 eV, a small sphere of it in water absorbs with its most prominent peak at 1.26 eV, where its cross-section for each volume is 5.6 μm² per μm³ and ε is 4.9 + 21i. By 5 eV that cross-section has risen further, to 35. The sphere's plasmon needs ε₁ near −3.5 and a small ε₂."]}, "run_times": {"this_property": ["r²SCAN single point with independent-particle optics (9 atoms, 8×8×8 k-mesh, 79 empty bands, k·p interpolation between the k-points): 3.8 min on 4 vCPUs (AMD EPYC)."]}}